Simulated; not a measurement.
{"formula": "RbH3As4O12", "space_group": "P1", "property": "electric field gradients and quadrupole couplings", "method": {"name": "r²SCAN", "program": "dft", "known_error": "In our tests on 74 crystals, 83 quadrupole couplings of various elements lay typically 10% from the measured ones, and within 25% four times in five, though small ones can be far off."}, "notes": ["The gradients are for atoms at rest. Vzz is the tensor's principal value of largest size. A coupling is the size of eQVzz/h, for the isotope's tabulated quadrupole moment Q (Stone, IAEA, INDC(NDS)-0833, 2021). A site's number counts its element's sites in the structure's order.", "Our tests had no ²H. Where water or a CH₃, NH₃ or NH₄ group turns, a measured coupling is an average, and can be far smaller.", "The remaining notes are on the crystal's structure and ground state.", "The gap in r²SCAN is typically 20 to 30% too narrow, by our tests."], "caution": "Some of these results are doubtful; see the notes after them.", "values": {"sites": {"Rb": {"Vzz_1e21_V_per_m2": -2.08, "asymmetry": 0.76, "isotope": "87Rb", "quadrupole_coupling_size_MHz": 6.7, "highest_NQR_line_MHz": 3.66}, "H1": {"Vzz_1e21_V_per_m2": 3.56, "asymmetry": 0.12, "isotope": "2H", "quadrupole_coupling_size_MHz": 0.246, "highest_NQR_line_MHz": 0.192}, "H2": {"Vzz_1e21_V_per_m2": 3.59, "asymmetry": 0.12, "isotope": "2H", "quadrupole_coupling_size_MHz": 0.248, "highest_NQR_line_MHz": 0.194}, "H3": {"Vzz_1e21_V_per_m2": 1.46, "asymmetry": 0.31, "isotope": "2H", "quadrupole_coupling_size_MHz": 0.101, "highest_NQR_line_MHz": 0.083}, "As1": {"Vzz_1e21_V_per_m2": -9.54, "asymmetry": 0.27, "Vzz_axis": "towards a neighbouring O", "isotope": "75As", "quadrupole_coupling_size_MHz": 71.7, "highest_NQR_line_MHz": 36.3}, "As2": {"Vzz_1e21_V_per_m2": -11.7, "asymmetry": 0.76, "Vzz_axis": "towards a neighbouring O", "isotope": "75As", "quadrupole_coupling_size_MHz": 88.2, "highest_NQR_line_MHz": 48.2}, "As3": {"Vzz_1e21_V_per_m2": -11.2, "asymmetry": 0.95, "Vzz_axis": "towards a neighbouring O", "isotope": "75As", "quadrupole_coupling_size_MHz": 83.9, "highest_NQR_line_MHz": 47.8}, "As4": {"Vzz_1e21_V_per_m2": -2.64, "asymmetry": 0.41, "Vzz_axis": "at 34° to its shortest bond (to O)", "isotope": "75As", "quadrupole_coupling_size_MHz": 19.9, "highest_NQR_line_MHz": 10.2}, "O1": {"Vzz_1e21_V_per_m2": 14.3, "asymmetry": 0.36, "isotope": "17O", "quadrupole_coupling_size_MHz": 8.86, "highest_NQR_line_MHz": 2.59}, "O2": {"Vzz_1e21_V_per_m2": 15.5, "asymmetry": 0.64, "isotope": "17O", "quadrupole_coupling_size_MHz": 9.6, "highest_NQR_line_MHz": 2.69}, "O3": {"Vzz_1e21_V_per_m2": 14.3, "asymmetry": 0.76, "isotope": "17O", "quadrupole_coupling_size_MHz": 8.82, "highest_NQR_line_MHz": 2.43}, "O4": {"Vzz_1e21_V_per_m2": -12.2, "asymmetry": 0.96, "isotope": "17O", "quadrupole_coupling_size_MHz": 7.54, "highest_NQR_line_MHz": 2.01}, "O5": {"Vzz_1e21_V_per_m2": 13.9, "asymmetry": 0.85, "isotope": "17O", "quadrupole_coupling_size_MHz": 8.59, "highest_NQR_line_MHz": 2.33}, "O6": {"Vzz_1e21_V_per_m2": -14.4, "asymmetry": 0.85, "isotope": "17O", "quadrupole_coupling_size_MHz": 8.9, "highest_NQR_line_MHz": 2.41}, "O7": {"Vzz_1e21_V_per_m2": -14.4, "asymmetry": 0.86, "isotope": "17O", "quadrupole_coupling_size_MHz": 8.9, "highest_NQR_line_MHz": 2.41}, "O8": {"Vzz_1e21_V_per_m2": 13.9, "asymmetry": 0.85, "isotope": "17O", "quadrupole_coupling_size_MHz": 8.59, "highest_NQR_line_MHz": 2.33}, "O9": {"Vzz_1e21_V_per_m2": 11.6, "asymmetry": 1.0, "isotope": "17O", "quadrupole_coupling_size_MHz": 7.16, "highest_NQR_line_MHz": 1.9}, "O10": {"Vzz_1e21_V_per_m2": 14.4, "asymmetry": 0.77, "isotope": "17O", "quadrupole_coupling_size_MHz": 8.93, "highest_NQR_line_MHz": 2.45}, "O11": {"Vzz_1e21_V_per_m2": 15.5, "asymmetry": 0.65, "isotope": "17O", "quadrupole_coupling_size_MHz": 9.62, "highest_NQR_line_MHz": 2.69}, "O12": {"Vzz_1e21_V_per_m2": 13.6, "asymmetry": 0.85, "isotope": "17O", "quadrupole_coupling_size_MHz": 8.4, "highest_NQR_line_MHz": 2.28}}}, "structure": {"cell": {"a": 5.185, "b": 7.068, "c": 7.826, "alpha": 116.52, "beta": 94.66, "gamma": 95.34}, "sites": [["Rb", "1a", 0.0024, 0.0014, -0.0014], ["H", "1a", 0.4884, 0.0451, 0.7038], ["H", "1a", 0.506, 0.9439, 0.2956], ["H", "1a", 0.9766, 0.5196, 0.0199], ["As", "1a", 0.1476, 0.3575, 0.6896], ["As", "1a", 0.3971, 0.6832, 0.5677], ["As", "1a", 0.5955, 0.305, 0.4367], ["As", "1a", 0.8425, 0.6319, 0.3197], ["O", "1a", 0.0921, 0.3468, 0.8891], ["O", "1a", 0.1082, 0.7732, 0.4886], ["O", "1a", 0.2191, 0.6193, 0.7361], ["O", "1a", 0.3113, 0.4109, 0.3783], ["O", "1a", 0.4136, 0.2327, 0.6071], ["O", "1a", 0.498, 0.0473, 0.2448], ["O", "1a", 0.4942, 0.9428, 0.7562], ["O", "1a", 0.581, 0.7602, 0.3955], ["O", "1a", 0.6863, 0.5807, 0.622], ["O", "1a", 0.7751, 0.3697, 0.2637], ["O", "1a", 0.8882, 0.2178, 0.51], ["O", "1a", 0.8906, 0.649, 0.1163]], "relaxed_in": "r²SCAN", "starting_structure": "a calculated one from the Materials Project"}, "ground_state": {"method": "r²SCAN", "program": "dft", "energy_above_hull_meV_per_atom": 0, "magnetic_order": "none"}, "notes_on_the_results": {"notes": ["By Löwdin's projections, As1's p orbital along the axis of Vzz holds 0.65 electrons, and the two across it 0.65 each on average; As2's p orbital along the axis of Vzz holds 0.66 electrons, and the two across it 0.65 each on average; As3's p orbital along the axis of Vzz holds 0.66 electrons, and the two across it 0.65 each on average. These counts move charge from anions to cations, so they compare only between sites with like neighbours, and to about 0.03 electron. In our tests an imbalance of under 0.2 electron followed the gradient poorly.", "Where the asymmetry is near 1, Vzz's sign and axis say little."]}, "run_times": {"this_property": ["r²SCAN single point with electric field gradients (20 atoms, 160 k-points): 25 s on 16 vCPUs (Intel Xeon).", "r²SCAN single point (20 atoms, 160 k-points): 42 s on 16 vCPUs (Intel Xeon).", "Together these used 18 vCPU-minutes."]}}